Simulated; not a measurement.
{"formula": "Ba3Se2S", "space_group": "P-3m1", "property": "Seebeck coefficient against doping and temperature", "of": {"carriers": "holes"}, "method": {"name": "Boltzmann equation at a constant relaxation time, on HSE06's bands with spin–orbit coupling, as our own script fitted them to its levels and r²SCAN's", "program": "The DFT code and BoltzTraP2 26.3.1", "known_error": "In our only tests with gaps over 1 eV in r²SCAN, on three oxides and TiCoSb, whose gaps reach 2.2 eV, it fell short of all 14 measured coefficients, typically by a third. Our checks add no k-points between the lines that a note describes, so a value can occasionally be off by several times what they show, above all where many bands cross near an edge, as in a supercell."}, "notes": ["Each mass is that of one parabolic band with as many holes and the same conductivity or Seebeck coefficient.", "The values without an axis are for grains of all orientations side by side.", "While one sign of carrier conducts, the coefficient depends on how the relaxation time changes with energy, and not on its length. The second set of values has scattering in proportion to the density of states, which in doped crystals missed measurements by more, nearly always falling short, and sometimes had the wrong sign.", "Doping only moves the Fermi level in the static crystal's bands, which is crude at 10²¹ per cm³. Phonon drag and polarons are left out, and whether the crystal can be so doped or so heated isn't calculated.", "The remaining notes are on the crystal's structure and ground state.", "The gap in r²SCAN+rVV10 is typically 20 to 30% too narrow, by our tests."], "caution": "Some of these results are doubtful; see the notes after them.", "values": {"net_doping_per_cm3": [1e+18, 1e+19, 1e+20, 1e+21], "seebeck_coefficient_microvolt_per_K": {"300 K": [526, 333, 165, 77], "600 K": [660, 463, 274, 127], "900 K": [731, 533, 339, 163]}, "seebeck_coefficient_with_scattering_by_density_of_states_microvolt_per_K": {"300 K": [427, 237, 91, 4], "600 K": [552, 355, 171, 39], "900 K": [626, 428, 236, 76]}, "seebeck_coefficient_by_axis_microvolt_per_K": {"a": {"300 K": [524, 331, 166, 81], "600 K": [665, 468, 280, 132], "900 K": [738, 540, 345, 169]}, "c": {"300 K": [532, 337, 162, 67], "600 K": [649, 451, 262, 112], "900 K": [714, 516, 322, 145]}}, "conductivity_over_relaxation_time_1e18_per_ohm_m_s": {"300 K": [0.033, 0.33, 3.1, 24], "600 K": [0.027, 0.27, 2.6, 21], "900 K": [0.022, 0.22, 2.1, 18]}, "conductivity_over_relaxation_time_by_axis_1e18_per_ohm_m_s": {"a": {"300 K": [0.035, 0.34, 3.2, 26], "600 K": [0.029, 0.29, 2.8, 24], "900 K": [0.024, 0.24, 2.4, 21]}, "c": {"300 K": [0.029, 0.29, 2.9, 19], "600 K": [0.024, 0.24, 2.3, 17], "900 K": [0.018, 0.18, 1.7, 14]}}, "fermi_level_below_the_valence_band_top_eV": {"300 K": [-0.08, -0.02, 0.06, 0.2], "600 K": [-0.24, -0.12, 0.0, 0.17], "900 K": [-0.44, -0.26, -0.08, 0.13]}, "conductivity_mass_in_electron_masses": {"300 K": [0.86, 0.86, 0.91, 1.2], "600 K": [1.0, 1.0, 1.1, 1.3], "900 K": [1.3, 1.3, 1.3, 1.5]}, "seebeck_mass_in_electron_masses": {"300 K": [1.3, 1.3, 1.5, 2.7], "600 K": [1.8, 1.8, 1.9, 2.4], "900 K": [2.1, 2.1, 2.1, 2.3]}, "highest_power_factor_over_relaxation_time_1e10_W_per_m_K2_s": {"300 K": 14, "600 K": 35, "900 K": 49}, "doping_at_that_power_factor_per_cm3": {"300 K": 1e+21, "600 K": 9e+20, "900 K": 1e+21}, "seebeck_coefficient_at_that_power_factor_microvolt_per_K": {"300 K": 77, "600 K": 131, "900 K": 163}, "with_a_coefficient_of_at_least_100_microvolt_per_K": {"highest_power_factor_over_relaxation_time_1e10_W_per_m_K2_s": {"300 K": 10}, "doping_at_that_power_factor_per_cm3": {"300 K": 4e+20}, "seebeck_coefficient_at_that_power_factor_microvolt_per_K": {"300 K": 101}}, "gap_of_these_bands_eV": 2.72}, "structure": {"cell": {"a": 4.621, "c": 11.323}, "sites": [["Ba", "1a", 0, 0, 0], ["Ba", "2d", "1/3", "2/3", 0.3405], ["Se", "2d", "1/3", "2/3", 0.8298], ["S", "1b", 0, 0, 0.5]], "relaxed_in": "r²SCAN+rVV10", "starting_structure": "a calculated one from the Open Quantum Materials Database"}, "ground_state": {"method": "r²SCAN+rVV10", "program": "dft", "energy_above_hull_meV_per_atom": 4, "magnetic_order": "none"}, "notes_on_the_results": {"notes": ["The bands are r²SCAN's, corrected by a fit to HSE06's own levels at 41 k-points. Near the edges the fit misses a point that is left out of it by about 4 meV, on average.", "The bands have a gap of 2.72 eV, against a gap of 2.27 eV in r²SCAN with spin–orbit coupling.", "Within 0.3 eV of their top, the valence bands have maxima at Γ (one valley), at Γ (one valley, 0.04 eV lower) and at M (3 valleys, 0.20 eV lower). Valleys with a barrier of under 15 meV between them count as one. Where two bands cross, the interpolation can make the crossing look like a valley.", "The sums count the calculated bands' states within 1.2 eV of the band edges, with BoltzTraP2's limit on the Fermi function's argument (fd._FD_XMAX) set to 60. For the second set, our script finds the mean squared velocity at each energy in bins of 0.005 meV, on up to eight randomly shifted k-meshes.", "BoltzTraP2 interpolated the bands from 524 k-points that symmetry leaves distinct, and misses further points near the edges by about 1 meV. The crystal's lattice planes lie up to 11.3 Å apart, so each k-point near a band edge was put on a line of 12 across the zone, at right angles to those planes. As a check, the sums were repeated with lines of half as many, and with a Fourier series that is smoother from one line to the next, each time with other random shifts. That changes the given tables of Seebeck coefficients and conductivities by 3% or less, with a coefficient's size taken as at least 86 μV/K and at most 500.", "The highest power factor is sought among the dopings of 10¹⁷ to 10²¹ per cm³ that give the coefficient the carriers' own sign, and leave the Fermi level within 0.5 eV of the gap. At 300 and 900 K it is still rising at one of those limits. At 300 K its coefficient is under 100 μV/K in size, so the carriers' own conduction of heat would leave a poor thermoelectric."]}, "run_times": {"this_property": ["r²SCAN single point, 2 runs (6 atoms): 7 s (50 k-points) and 9 s (243 k-points) on 4 vCPUs (AMD EPYC).", "r²SCAN single point with band energies, 2 runs (6 atoms, 50 k-points): 7 s (bands at 20 k-points) and 8 s (bands at 52 k-points) on 4 vCPUs (AMD EPYC).", "r²SCAN+SOC single point with band energies, 3 runs (6 atoms, 50 k-points): from 12 s (bands at 31 k-points) to 21 s (bands at 134 k-points) on 16 vCPUs (Intel Xeon), summing to 53 s.", "r²SCAN+SOC single point with band energies (6 atoms, 50 k-points, bands at 7 k-points): 18 s on 4 vCPUs (Intel Xeon).", "Gaussian-process model of a hybrid's correction to the bands, 3 runs: 1 to 2 s each on 4 vCPUs (AMD EPYC), summing to 4 s.", "HSE06+SOC single point with band energies, 2 runs (6 atoms, 36 k-points, light settings): 2.3 min (bands at 15 k-points) and 4.1 min (bands at 19 k-points) on 16 vCPUs (Intel Xeon).", "r²SCAN+SOC single point with band energies, 2 runs (6 atoms, 50 k-points, bands at 161 k-points): 22 to 25 s each on 16 vCPUs (Intel Xeon).", "BoltzTraP2, band interpolation and Boltzmann transport, 3 runs (6 atoms, 8 bands): from 13 s (524 irreducible k-points) to 15 s (389 irreducible k-points) on 4 vCPUs (AMD EPYC), summing to 42 s.", "BoltzTraP2, band interpolation and search for valleys (6 atoms, 8 bands, 208 irreducible k-points): 4 s on 4 vCPUs (AMD EPYC).", "Together these used 2.2 vCPU-hours."]}}